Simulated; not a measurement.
{"formula": "In4SeS5", "space_group": "Pmmn", "property": "large polarons", "method": {"name": "r²SCAN+rVV10, by Fröhlich's model and Feynman's solution of it, from the band masses, the Born charges and the vibrations at Γ, with the response to a field in r²SCAN", "program": "dft", "known_error": "In our tests on six simple semiconductors and halides, the electrons' coupling lay within 20% of the value that follows from measurements in five (listed by Devreese, arXiv:cond-mat/0004497) and was half of it in CuCl (whose measured phonon we took from memory), and holes, edges of d or f bands and compounds of Pb, Bi or Po weren't tested."}, "caution": "Some of these results are doubtful; see the notes after them.", "structure": {"origin_choice": 2, "cell": {"a": 7.76, "b": 10.235, "c": 6.12}, "sites": [["In", "4e", 0.25, 0.5095, 0.0135], ["In", "4f", 0.0015, 0.25, 0.5058], ["Se", "2a", 0.25, 0.25, 0.7854], ["S", "2b", 0.25, 0.75, 0.2382], ["S", "8g", 0.004, 0.5639, 0.7522]], "relaxed_in": "r²SCAN+rVV10", "starting_structure": "a calculated one from the Alexandria database"}, "values": {"electron_frohlich_coupling": null, "electron_polaron_binding_meV": null, "electron_polaron_mass_m_e": null, "hole_frohlich_coupling": null, "hole_polaron_binding_meV": null, "hole_polaron_mass_m_e": null, "mean_longitudinal_polar_phonon_meV": null}, "ground_state": {"method": "r²SCAN+rVV10", "program": "dft", "energy_above_hull_meV_per_atom": 69, "magnetic_order": "none"}, "notes_on_the_results": {"notes": ["A vibration at Γ is imaginary, at 34i cm⁻¹, so the crystal would distort. That vibration's kinetic energy is 88% In and 11% S. The model can't be solved with that vibration. ε∞, which doesn't depend on the vibrations, is 7.19.", "The remaining notes are on the crystal's structure and ground state.", "At its size, the gap in r²SCAN+rVV10 is typically 20 to 40% too narrow, by our tests, and can be under half the real one."]}, "run_times": {"this_property": ["r²SCAN+rVV10 finite-difference Γ-point phonons with their ground state, 2 runs (20 atoms): 2.1 min (72 k-points) and 8.4 min (320 k-points) on 16 vCPUs (AMD EPYC).", "r²SCAN DFPT permittivity and Born charges with their ground state (20 atoms, 72 k-points, further k-points of its own for the field's response): 3.0 min on 16 vCPUs (AMD EPYC).", "r²SCAN+rVV10 single point with band energies (20 atoms, 48 k-points, bands at 56 k-points): 14 s on 16 vCPUs (AMD EPYC).", "Together these used 3.7 vCPU-hours."]}}